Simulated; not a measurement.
{"formula": "Y2CrAlC", "space_group": "P4/mmm", "property": "optical response and colour of a metal", "method": {"name": "r²SCAN", "program": "dft", "known_error": "In our tests on 21 metals, its reflectance near 633 nm missed the measured one by 4 percentage points in the median, but by 19 to 28 in copper, TiN and AuAl₂, and in an earlier test by 38 in VN."}, "notes": ["The spectrum is that of independent particles, without local fields or spin–orbit coupling. The free electrons' damping isn't calculated, but taken as 0.1 eV. The transitions between bands are smeared by 0.1 eV, and their lifetimes, which would smooth peaks and dips, are left out.", "A reflectance is a flat surface's at normal incidence, and the colour is that of its mirror reflection in daylight. They and ε are means over polarisations. The film is free-standing and has that mean ε, and the sunlight is AM1.5G. The sphere is far smaller than the wavelength, and a value for a range is a mean over photon energy. The dip is the lowest clear local minimum from 390 to 750 nm, and its place is only rough.", "These are the figures of the magnetic order that is given, and can change much with that order. The plasma energy and colour can be far off if the moments are false.", "The lowest plasmon is taken as the first energy at which ε₁ rises through zero with an ε₂ under 2, or under 5 if that zero is sharp. The strongest peak of energy loss can lie far higher. Over 8 eV ε₁ often grazes zero, so the plasmon can be many eV wide, and another zero could have counted. Its energy hasn't been tested against measurement.", "The remaining notes are on the crystal's structure and ground state.", "r²SCAN puts the magnetic metals Cr, Fe and Co too low in energy beside many of their compounds, so one that has been made can seem unstable, most of all where that element is among its competing phases.", "r²SCAN can give a metal moments that are too large, or that the real one lacks, and can choose the wrong order."], "values": {"unscreened_plasma_energy_of_free_electrons_eV": 2.37, "least_unscreened_plasma_energy_over_polarisations_eV": 1.99, "polarisation_of_plasmon_and_onset": "along c", "lowest_plasmon_eV": 14.11, "interband_onset_eV": null, "reflectance_percent": {"450 nm": 43, "550 nm": 50, "633 nm": 49, "650 nm": 48}, "permittivity_at_633_nm": {"ε1": 7.3, "ε2": 20}, "dip_in_reflectance": {"wavelength_nm": 440, "reflectance_percent": 42}, "interband_ε2": {"0.5 eV": 25, "0.75 eV": 19, "1 eV": 26, "1.25 eV": 20, "1.5 eV": 18, "2 eV": 20, "3 eV": 15, "5 eV": 5.0}, "colour_CIELAB": {"L*": 76, "a*": -1, "b*": 6, "C*": 6}, "sunlight_absorbed_by_an_opaque_piece_percent": 51, "daylight_through_a_10_nm_film_percent": 26, "width_of_hyperbolic_range_eV": 0.0, "absorption_of_a_small_sphere_in_water_um2_per_um3": {"400 to 700 nm": 14, "700 to 1350 nm": 5.3}, "mean_interband_ε2_from_800_to_2500_nm": 22}, "structure": {"cell": {"a": 4.986, "c": 3.919}, "sites": [["Y", "2e", 0, 0.5, 0.5], ["Cr", "1a", 0, 0, 0], ["Al", "1c", 0.5, 0.5, 0], ["C", "1b", 0, 0, 0.5]], "relaxed_in": "r²SCAN", "starting_structure": "a calculated one from the Alexandria database"}, "ground_state": {"method": "r²SCAN", "program": "dft", "energy_above_hull_meV_per_atom": 61, "magnetic_order": "antiferromagnetic"}, "notes_on_the_results": {"notes": ["The free electrons' plasma energy is 2.37 eV (2.0 across c and 3.0 along c). The plasmon is given for light polarised along c, where the crystal conducts best. That polarisation's ε₁ first rises through zero at 0.66 eV, but with an ε₂ of 33 that is too damped to count as a plasmon. The lowest zero that is sharp, or has little loss, is the plasmon at 14.11 eV.", "Up to 8 eV, the mean ε₂ of the transitions between bands has local peaks of 30 at 1.1 eV and 16 at 3.1 eV. For light polarised along c, the ε₂ of the transitions between bands is already over 1 at 0.3 eV, the lowest energy that is looked at, so no onset is given. A clear window, in which it stays under 1 just above the plasmon, is looked for only where the plasmon lies under 5 eV.", "The absorption of a small sphere of it in water has no strong, clear peak between 0.5 and 5 eV, but rises to 96 μm² per μm³ by 5 eV. The sphere's plasmon needs ε₁ near −3.5 and a small ε₂.", "From 5.70 eV to 6.48 eV, ε₁ is negative for one polarisation and positive for another, and that is the widest of several such stretches. But to count as hyperbolic it has to be larger in size than ε₂ in both, and no such range is 0.05 eV wide. Within that stretch it comes nearest at 6.28 eV, where ε is −0.65 + 4.7i across c and 0.75 + 6.0i along c."]}, "run_times": {"this_property": ["r²SCAN single point with independent-particle optics (10 atoms, 448 k-points, 112-point k-mesh for the optics, 131 bands, k·p interpolation between the k-points, spin-polarised): 26 s on 16 vCPUs (AMD EPYC)."]}}